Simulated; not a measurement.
{"material": "amorphous Ta₂O₅", "defect": "O vacancy", "method": "These results are calculated by density functional theory, in the hybrid HSE06 unless a key names another functional. The film is modelled by 6 periodic cells, with no surface, which were chosen from 8 for a low energy and a wide gap. First the learned potential PET-MAD-S 1.6 quenched them from the melt at about 70 K/ps, with springs to keep hot anions from pairing. r²SCAN then aged each by keeping whichever of over 100 local disturbances lowered it, and r²SCAN+rVV10 relaxed it to zero stress. Plain r²SCAN then relaxed its atoms once more. Each site is a random O atom of a cell. The film only relaxes about the defect, and isn't melted or annealed with it. The search can move the defect by a bond or more, and to another place at each charge. Our plane-wave PAW DFT code relaxed each charge at fixed volume and spin, first in r²SCAN (500 eV) from distorted starts and from the neighbouring charges' structures, and then in HSE06 (450 eV) from the best of those, at Γ. Spin–orbit coupling and zero-point motion are left out. Charged cells have Kumagai and Oba's correction, and vertical levels that of Gake et al., both in our own code, with the film's dielectric constants from perturbation theory in r²SCAN, at Γ in one to three of its cells.", "known_error": "In our tests, mostly on vacancies, H and main-group guests in oxides and nitrides, a site's thermodynamic level in HSE06 moved by 0.05 eV in VASP at the same structures (root mean square), by 0.2 in a cell four times as large, and by 0.2 with 60% more starts, which moved a mean of six sites by 0.1. Most hardly moved, and a few by 1 eV or more. Those starts moved HSE06's vertical levels by 0.4 eV, and formation energies in both HSE06 and r²SCAN by 0.2, apart from two sites in Si₃N₄. Where we compared them, HSE06's gaps of such cells lay from about 1.5 eV under measured ones (SiO₂ and AlN) to about 1 over (Nb₂O₅), so whether a level near an edge is in a real film's gap isn't settled.", "check_against_measurements": "In HSE06, eleven vertical levels in amorphous oxides were 0.9 eV from measured absorption, photoemission and detrapping energies (root mean square), which misses our bar of 0.6, though an absorption also has the attraction that these leave out. The error in a change was 1.2 eV, against 2.1 for predicting none. HSE06's thermodynamic levels in two silicate glasses failed against redox potentials in melts: under 80% of pairs were in order, and changes were worse than predicting none. A melt compensates each charge and these cells don't, and the errors follow the defect's charge, by about 1 eV for each unit.", "definitions": "A level is the Fermi level at which two relaxed charges are equal in energy, whatever barrier lies between them. A vertical level keeps the atoms of its first charge, and has no attraction between electron and hole. Each method's edges are its own highest filled and lowest empty levels of the same cell with nothing added. They can be tail states, and they and the film's own traps can lie on the miscoordinated atoms that a fast quench leaves. U is the level at which a charge gains an electron less that at which it loses one. It is given only at sites where every carrier is on or beside the defect, so its mean needn't be the difference of the mean levels. A carrier counts as spread if under about half of it lies in a sphere of 15 atoms' volume. So small a cell can't hold a shallow, hydrogen-like state. A state with no unpaired electron is spin-restricted. Each method has its own state of each charge, which is the lowest that it found, except that one with a spread carrier has to be 0.7 eV lower to count, and one with a carrier trapped elsewhere 0.5 eV. Charges that weren't tried can be lower, as the film itself can trap further carriers. A bond is any contact within 0.45 Å of the covalent radii's sum that no third atom bridges at over 80°. Formation energies have the Fermi level at the method's own valence edge, and exchange atoms with O₂ molecules. They leave out what the glass itself gained, where undoing the defect shows a gain. That as first relaxed is of the vacancy where it was made, with no search. An atom's spin or share is that in its Voronoi cell.", "charges_tried": ["+2", "+1", "0", "−1", "−2"], "site": "8 of 12", "place_angstrom": [0.71, 10.57, 8.87], "bonds_of_the_O_that_was_there_in_r2scan": "Ta at 1.80, Ta at 2.08 Å", "the_host_cells_atoms_by_number_of_bonds_in_r2scan": {"O": {"2": 39, "3": 36}, "Ta": {"5": 3, "6": 19, "7": 7, "8": 1}}, "structure_before_relaxing_made_from_the_r2scan_host": {"lattice_angstrom": [[10.972, 0.326, 0.178], [0.326, 10.692, 0.306], [0.178, 0.302, 11.403]], "positions_angstrom": {"O1": [9.12, 1.11, 5.41], "O2": [6.64, 9.66, 9.04], "O3": [6.94, 6.23, 7.43], "O4": [2.41, 11.3, 6.2], "O5": [-0.69, 6.85, 5.86], "O6": [4.7, 2.61, 10.35], "O7": [5.0, 7.22, 8.99], "O8": [5.05, 10.96, 4.93], "O9": [4.13, 5.21, 5.41], "O10": [1.78, 2.2, 9.85], "O11": [7.24, 2.14, 0.61], "O12": [6.12, 8.64, 3.87], "O13": [2.3, 6.56, 7.61], "O14": [3.1, 6.68, 10.69], "O15": [1.21, -0.17, 0.06], "O16": [9.2, 5.9, 4.28], "O17": [11.85, 8.94, 10.78], "O18": [10.72, 2.73, 11.84], "O19": [6.11, 3.66, 3.48], "O20": [3.36, 7.73, 4.37], "O21": [10.75, 1.38, 3.61], "O22": [0.74, 7.41, 3.54], "O23": [1.09, 4.45, 0.43], "O24": [10.9, 8.22, 8.24], "O25": [6.83, 5.93, 4.72], "O26": [7.34, 10.65, 6.46], "O27": [9.76, 2.86, 9.66], "O28": [2.49, 4.42, 9.53], "O29": [5.36, 8.13, 11.57], "O30": [5.08, 6.54, 2.51], "O31": [4.83, 9.87, 7.11], "O32": [9.37, 0.71, 1.64], "O33": [8.5, 4.32, 6.14], "O34": [7.92, 8.31, 6.05], "O35": [9.06, 9.84, 4.25], "O36": [0.17, 4.16, 8.31], "O37": [1.68, 2.04, 1.8], "O38": [10.62, 2.53, 6.91], "O39": [9.73, 5.13, 11.0], "O40": [7.64, 4.14, 8.94], "O41": [5.32, 7.67, 6.09], "O42": [-1.21, 10.54, 10.7], "O43": [2.3, 7.06, 1.43], "O44": [9.37, 5.84, 7.84], "O45": [1.03, 5.11, 5.94], "O46": [9.27, 8.24, 10.52], "O47": [0.05, 4.51, 2.79], "O48": [8.17, 2.11, 7.61], "O49": [3.13, 0.96, 8.37], "O50": [4.05, 9.06, 2.14], "O51": [7.53, 6.54, 10.31], "O52": [1.52, 9.93, 2.88], "O53": [2.13, 5.14, 3.78], "O54": [3.35, 3.11, 3.4], "O55": [2.87, 3.1, 7.06], "O56": [10.34, 6.9, 1.13], "O57": [4.72, 1.64, 1.7], "O58": [1.23, 2.74, 4.7], "O59": [5.44, 5.37, 10.97], "O60": [3.26, 9.29, 9.56], "O61": [6.61, 10.23, 1.36], "O62": [3.38, 4.55, 1.39], "O63": [5.05, 10.72, 10.9], "O64": [4.38, 2.5, 5.35], "O65": [4.72, 4.62, 8.47], "O66": [7.19, 1.25, 9.94], "O67": [7.52, 7.62, 1.45], "O68": [7.94, 5.13, 1.75], "O69": [11.21, 10.17, 6.13], "O70": [0.66, 6.06, 9.71], "O71": [6.82, 1.14, 3.43], "O72": [8.72, 3.01, 3.49], "O73": [9.09, 10.19, 8.16], "O74": [5.35, 1.66, 7.69], "Ta75": [2.46, 8.34, 2.86], "Ta76": [4.45, 6.31, 12.17], "Ta77": [7.82, 4.61, 3.48], "Ta78": [5.12, 9.08, 9.89], "Ta79": [0.24, 5.82, 4.24], "Ta80": [0.33, 6.09, 7.58], "Ta81": [2.77, 3.79, 5.21], "Ta82": [5.98, 8.61, 1.94], "Ta83": [0.95, 6.64, -0.04], "Ta84": [8.39, 6.34, 6.15], "Ta85": [1.78, 3.88, 2.24], "Ta86": [0.42, 0.71, 1.55], "Ta87": [5.6, 1.16, 0.05], "Ta88": [11.29, 4.23, 10.46], "Ta89": [8.83, 1.56, -0.27], "Ta90": [9.37, 9.85, 6.15], "Ta91": [8.78, 6.74, 11.74], "Ta92": [8.68, 1.03, 3.46], "Ta93": [0.26, 1.14, 5.36], "Ta94": [10.26, 9.46, 9.58], "Ta95": [5.11, 2.06, 3.51], "Ta96": [3.45, 2.87, 8.94], "Ta97": [7.32, 11.47, 8.37], "Ta98": [3.45, 6.04, 8.92], "Ta99": [6.5, 5.53, 9.11], "Ta100": [6.09, 9.38, 5.7], "Ta101": [3.84, 0.93, 6.44], "Ta102": [4.97, 6.63, 4.59], "Ta103": [2.15, 10.82, 9.91], "Ta104": [9.28, 3.69, 7.79]}}, "gap_in_hse06_ev": 4.84, "gap_in_r2scan_ev": 3.73, "levels": [{"charges": "+2/+1", "above_valence_edge_in_hse06_ev": 4.18, "below_conduction_edge_in_hse06_ev": 0.66, "above_valence_edge_in_r2scan_ev": 3.78, "notes_on_hse06": ["Here a carrier lies mainly on the film's atoms beyond the defect's first neighbours at charge +1, in a trap that the film has anyway or that the defect made, or the defect has moved."]}, {"charges": "+1/0", "above_valence_edge_in_hse06_ev": 3.83, "below_conduction_edge_in_hse06_ev": 1.01, "above_valence_edge_in_r2scan_ev": 2.66, "notes_on_hse06": ["Here a carrier lies mainly on the film's atoms beyond the defect's first neighbours at charge +1, in a trap that the film has anyway or that the defect made, or the defect has moved."]}, {"charges": "0/−1", "above_valence_edge_in_hse06_ev": 4.29, "below_conduction_edge_in_hse06_ev": 0.55, "above_valence_edge_in_r2scan_ev": 3.9, "notes_on_hse06": ["Here a carrier lies mainly on the film's atoms beyond the defect's first neighbours at charge −1, in a trap that the film has anyway or that the defect made, or the defect has moved."]}, {"charges": "−1/−2", "above_valence_edge_in_hse06_ev": 5.07, "below_conduction_edge_in_hse06_ev": -0.23, "above_valence_edge_in_r2scan_ev": 3.74, "notes_on_hse06": ["Here it lies above the conduction edge, so charge −2 is at best metastable.", "Here a carrier lies mainly on the film's atoms beyond the defect's first neighbours at charge −1, in a trap that the film has anyway or that the defect made, or the defect has moved."]}, {"charges": "+2/0", "above_valence_edge_in_hse06_ev": 4.01, "below_conduction_edge_in_hse06_ev": 0.84, "above_valence_edge_in_r2scan_ev": 3.22}], "vertical_levels": [{"from_charge": "−2", "to_charge": "−1", "above_valence_edge_in_hse06_ev": 3.54, "below_conduction_edge_in_hse06_ev": 1.3}], "neutral_formation_energy_as_first_relaxed_in_hse06_ev": 5.56, "neutral_formation_energy_as_first_relaxed_in_r2scan_ev": 5.74, "states_in_hse06": [{"charge": "+2", "unpaired_electrons": 0, "lowest_of_the_charges_tried_at_fermi_levels": "below 4.01 eV", "formation_energy_in_hse06_ev": -3.11, "formation_energy_in_r2scan_ev": -1.18, "correction_included_in_hse06_ev": 0.08, "O_atoms_that_moved_over_1.2_angstrom_and_may_have_moved_the_defect": 1, "unpaired_electrons_tried_in_either_method": [0], "starts": {"HSE06": 2, "r²SCAN": 14}, "largest_force_ev_per_angstrom": 0.025, "relaxed_positions_of_atoms_that_moved_over_0.15_angstrom": {"O2": [6.69, 9.55, 8.95], "O6": [4.94, 2.61, 10.33], "O10": [0.42, -0.18, 8.5], "O17": [11.99, 8.94, 10.7], "O18": [10.85, 2.7, 11.71], "O19": [6.1, 3.76, 3.34], "O28": [2.63, 4.17, 9.51], "O39": [9.59, 5.22, 11.02], "O42": [-1.04, 10.52, 10.69], "O48": [7.99, 2.16, 7.59], "O49": [2.62, 1.39, 9.28], "O51": [7.49, 6.68, 10.33], "O55": [3.0, 2.82, 7.01], "O60": [3.42, 9.29, 9.37], "O63": [5.2, 10.64, 10.86], "O66": [7.3, 1.11, 9.94], "O74": [5.12, 1.49, 7.82], "Ta88": [11.06, 4.36, 10.52], "Ta91": [8.71, 6.95, 11.76], "Ta96": [3.8, 2.82, 8.85], "Ta98": [3.45, 5.9, 8.98], "Ta101": [3.85, 0.93, 6.24], "Ta103": [2.1, 10.45, 10.01]}}, {"charge": "+1", "unpaired_electrons": 1, "carriers": "some trapped elsewhere in the film", "formation_energy_in_hse06_ev": 1.07, "formation_energy_in_r2scan_ev": 2.59, "correction_included_in_hse06_ev": 0.03, "O_atoms_that_moved_over_1.2_angstrom_and_may_have_moved_the_defect": 1, "atoms_with_most_spin": [{"atom": "Ta81", "spin": 0.43, "from_where_the_vacancy_was_made_angstrom": 5.6, "bonds": "O at 1.98, O at 2.01, O at 2.01, O at 2.02, O at 2.09, O at 2.18, O at 2.30 Å"}, {"atom": "Ta101", "spin": 0.17, "from_where_the_vacancy_was_made_angstrom": 4.4, "bonds": "O at 1.88, O at 1.94, O at 1.98, O at 2.00, O at 2.13, O at 2.16 Å"}], "other_minima": [{"uncorrected_energy_over_this_in_hse06_ev": 0.56, "unpaired_electrons": 1, "carriers": "on or beside the defect"}], "unpaired_electrons_tried_in_either_method": [1], "starts": {"HSE06": 2, "r²SCAN": 20}, "largest_force_ev_per_angstrom": 0.037, "relaxed_positions_of_atoms_that_moved_over_0.15_angstrom": {"O2": [6.64, 9.54, 8.9], "O6": [4.95, 2.61, 10.34], "O8": [4.97, 11.04, 4.8], "O10": [0.41, -0.2, 8.48], "O13": [2.32, 6.43, 7.68], "O17": [11.98, 8.93, 10.69], "O18": [10.84, 2.69, 11.7], "O19": [6.11, 3.8, 3.3], "O28": [2.62, 4.15, 9.54], "O31": [4.71, 9.96, 6.96], "O39": [9.59, 5.22, 11.01], "O42": [-1.03, 10.52, 10.67], "O48": [7.95, 2.17, 7.59], "O49": [2.59, 1.39, 9.32], "O51": [7.48, 6.68, 10.33], "O55": [3.01, 2.86, 7.05], "O60": [3.41, 9.29, 9.36], "O63": [5.19, 10.63, 10.87], "O64": [4.69, 2.64, 5.34], "O66": [7.3, 1.09, 9.93], "O68": [7.97, 5.28, 1.73], "O74": [5.09, 1.49, 7.83], "Ta88": [11.06, 4.35, 10.52], "Ta90": [9.25, 9.94, 6.04], "Ta91": [8.7, 6.96, 11.75], "Ta94": [10.28, 9.47, 9.42], "Ta95": [5.15, 2.2, 3.45], "Ta96": [3.8, 2.79, 8.88], "Ta98": [3.44, 5.88, 8.99], "Ta101": [3.83, 1.06, 6.18], "Ta103": [2.08, 10.43, 10.0]}}, {"charge": "0", "unpaired_electrons": 0, "carriers": "on or beside the defect", "lowest_of_the_charges_tried_at_fermi_levels": "above 4.01 eV and below 4.29 eV", "formation_energy_in_hse06_ev": 4.9, "formation_energy_in_r2scan_ev": 5.25, "O_atoms_that_moved_over_1.2_angstrom_and_may_have_moved_the_defect": 1, "other_minima": [{"uncorrected_energy_over_this_in_hse06_ev": 0.33, "unpaired_electrons": 2, "carriers": "some trapped elsewhere in the film"}, {"uncorrected_energy_over_this_in_hse06_ev": 0.5, "unpaired_electrons": 2, "carriers": "some trapped elsewhere in the film"}, {"uncorrected_energy_over_this_in_hse06_ev": 0.58, "unpaired_electrons": 0, "carriers": "some trapped elsewhere in the film"}, {"uncorrected_energy_over_this_in_hse06_ev": 0.66, "unpaired_electrons": 0}], "unpaired_electrons_tried_in_either_method": [0, 2], "starts": {"HSE06": 7, "r²SCAN": 26}, "largest_force_ev_per_angstrom": 0.032, "relaxed_positions_of_atoms_that_moved_over_0.15_angstrom": {"O2": [6.66, 9.55, 8.92], "O10": [0.38, -0.2, 8.5], "O13": [2.36, 6.18, 7.72], "O14": [3.06, 6.52, 10.74], "O18": [10.85, 2.69, 11.73], "O28": [2.31, 4.03, 9.75], "O40": [7.74, 4.25, 8.98], "O48": [7.98, 2.16, 7.61], "O49": [2.58, 1.34, 9.17], "O55": [2.96, 2.89, 7.02], "O60": [3.41, 9.26, 9.39], "O63": [5.2, 10.6, 10.89], "O65": [5.04, 4.46, 8.4], "O74": [5.13, 1.46, 7.8], "Ta78": [5.2, 8.93, 9.85], "Ta88": [11.16, 4.31, 10.5], "Ta96": [3.73, 2.97, 8.86], "Ta98": [3.48, 5.61, 9.05], "Ta101": [3.85, 0.95, 6.29], "Ta103": [2.11, 10.48, 9.98]}}, {"charge": "−1", "unpaired_electrons": 1, "carriers": "some trapped elsewhere in the film", "lowest_of_the_charges_tried_at_fermi_levels": "above 4.29 eV", "formation_energy_in_hse06_ev": 9.19, "formation_energy_in_r2scan_ev": 9.15, "correction_included_in_hse06_ev": 0.12, "O_atoms_that_moved_over_1.2_angstrom_and_may_have_moved_the_defect": 1, "atoms_with_most_spin": [{"atom": "Ta81", "spin": 0.44, "from_where_the_vacancy_was_made_angstrom": 5.7, "bonds": "O at 1.99, O at 2.00, O at 2.01, O at 2.02, O at 2.10, O at 2.18, O at 2.30 Å"}, {"atom": "Ta101", "spin": 0.16, "from_where_the_vacancy_was_made_angstrom": 4.3, "bonds": "O at 1.89, O at 1.94, O at 1.97, O at 2.03, O at 2.07, O at 2.18 Å"}], "other_minima": [{"uncorrected_energy_over_this_in_hse06_ev": 0.62, "unpaired_electrons": 1}], "unpaired_electrons_tried_in_either_method": [1], "starts": {"HSE06": 2, "r²SCAN": 24}, "largest_force_ev_per_angstrom": 0.029, "relaxed_positions_of_atoms_that_moved_over_0.15_angstrom": {"O2": [6.61, 9.55, 8.89], "O8": [4.96, 11.05, 4.82], "O10": [0.38, -0.21, 8.49], "O13": [2.36, 6.16, 7.72], "O14": [3.06, 6.51, 10.75], "O18": [10.84, 2.68, 11.72], "O19": [6.12, 3.78, 3.33], "O28": [2.3, 4.03, 9.75], "O31": [4.7, 9.95, 6.95], "O40": [7.73, 4.26, 8.98], "O48": [7.95, 2.17, 7.61], "O49": [2.56, 1.35, 9.23], "O55": [2.97, 2.9, 7.05], "O60": [3.41, 9.27, 9.38], "O63": [5.2, 10.59, 10.9], "O64": [4.68, 2.64, 5.36], "O65": [5.04, 4.45, 8.4], "O66": [7.25, 1.1, 9.93], "O74": [5.1, 1.47, 7.82], "Ta78": [5.19, 8.93, 9.86], "Ta88": [11.15, 4.31, 10.5], "Ta90": [9.27, 9.94, 6.07], "Ta96": [3.73, 2.95, 8.9], "Ta98": [3.48, 5.6, 9.06], "Ta101": [3.83, 1.08, 6.23], "Ta103": [2.09, 10.47, 9.98]}}, {"charge": "−2", "unpaired_electrons": 0, "carriers": "on or beside the defect", "formation_energy_in_hse06_ev": 14.27, "formation_energy_in_r2scan_ev": 12.89, "correction_included_in_hse06_ev": 0.34, "O_atoms_that_moved_over_1.2_angstrom_and_may_have_moved_the_defect": 1, "other_minima": [{"uncorrected_energy_over_this_in_hse06_ev": -0.44, "unpaired_electrons": 0, "carriers": "some trapped elsewhere in the film"}], "unpaired_electrons_tried_in_either_method": [0], "starts": {"HSE06": 2, "r²SCAN": 23}, "largest_force_ev_per_angstrom": 0.023, "relaxed_positions_of_atoms_that_moved_over_0.15_angstrom": {"O4": [2.42, 11.34, 5.95], "O6": [4.37, 2.43, 10.43], "O10": [0.33, -0.12, 8.59], "O14": [3.11, 6.54, 10.74], "O31": [4.76, 9.83, 6.98], "O49": [2.92, 0.73, 8.17], "O55": [2.77, 2.96, 7.1], "O60": [3.34, 9.07, 9.49], "O74": [5.39, 1.43, 7.6], "Ta96": [2.95, 2.47, 9.17], "Ta98": [3.47, 5.85, 8.95], "Ta103": [2.19, 10.57, 9.88]}}]}